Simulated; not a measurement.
{"material": "amorphous La₀.₇Si₀.₃O₁.₂N₀.₃ on GaN", "family": "amorphous insulators on GaN and silicon carbide", "design": {"channel": "GaN", "host": "La", "guest": "Si", "share": 0.3, "nitrogen": 0.2}, "what": "one periodic stack of amorphous La₀.₇Si₀.₃O₁.₂N₀.₃ and GaN(0001), with two interfaces", "formula": "Ga120La28H18N134O54Si12", "method": "Quenched from the melt with the learned potential PET-MAD, and partly relaxed in r²SCAN with the channel's inner planes held. The barriers use this stack's line-up, HSE06 edges for the channel, and dielectric-dependent PBE0 edges for the vibrating glass. The channel is two mirrored halves, whose backs are capped with hydrogen and face each other across a gap.", "check_against_measurements": {"summary": "Barriers for holes were compared with 18 photoemission values from three groups, mostly of simple oxides on GaN. A change of insulator within one group's values was 0.63 eV off, against 1.03 eV for predicting no change, but among the metal oxides alone it was hardly better than predicting no change. Barriers for electrons failed the same check (1.6 eV off, no better than no change), and oxynitrides, the interface's own dipole and the other properties are unchecked.", "properties": {"barrier for holes": {"bar": "missed, with an error in a change of 0.63 eV, where 0.5 was allowed and predicting no change gives 1.03", "least_change_taken_as_resolved": "0.65 eV"}}, "failed": {"barrier for electrons": "an error in a change of 1.63 eV, against a bar of 0.50 and 1.60 for predicting no change"}}, "known_limit": "Against 12 measured cases on GaN and SiC, ten of this method's conduction edges were within about 0.8 eV, as often high as low. MgO's was about 3 eV too low, and that of an oxide of Al and Ti 1.5 eV too high. So a change in the barrier for electrons between insulators was no better than predicting none.", "caveats": ["By our own rule, a cell is partly crystallised if its cations' strongest Bragg peak is over half a perfect crystal's. Glassy ones have 0.15 to 0.4 of it, and some lie between.", "The hybrid's gaps of these glasses can miss those of real films by about 2 eV either way. Silica's is 9.9 eV against a measured 8.9 (Afanas'ev and Stesmans, 2000), and MgO's barriers on GaN are 2.3 eV for holes and 0.1 for electrons, against a measured 1.2 and 2.8 (Supardan and colleagues, 2019)."], "against_photoemission": "This very pair wasn't compared. In the check's La₂O₃ on GaN, the barrier for holes is 0.97 eV below one group's measured value. Nitrogen moves the valence edge, and this design may miss by another amount.", "quench_ps": 13.8, "partly_crystallised": false, "strongest_bragg_peak_of_the_cations": 0.217, "barriers_ev": {"electrons": 1.678, "holes": -0.172}, "r2scan_gap_at_one_k_point_ev": 1.452, "largest_force_left_ev_angstrom": 0.083, "structure_from_learned_potential": {"lattice_angstrom": [[9.567, 5.524, 0.0], [-9.567, 5.524, 0.0], [0.0, 0.0, 47.094]], "sites_fractional": [["Ga", 0.9984, 0.4989, 0.5922], ["Ga", 0.1799, 0.8325, 0.5935], ["Ga", 0.0072, 0.003, 0.5979], ["Ga", 0.1672, 0.3378, 0.5961], ["Ga", 0.3319, 0.6894, 0.5974], ["Ga", 0.3375, 0.1738, 0.5939], ["Ga", 0.5022, 0.5062, 0.5972], ["Ga", 0.6626, 0.8388, 0.5987], ["Ga", 0.4781, 0.9805, 0.5959], ["Ga", 0.6652, 0.3301, 0.5932], ["Ga", 0.8381, 0.666, 0.5962], ["Ga", 0.8323, 0.1646, 0.594], ["N", 0.1613, 0.6612, 0.5795], ["N", 0.333, 0.0097, 0.5798], ["N", 0.1696, 0.1726, 0.5831], ["N", 0.3343, 0.5114, 0.5859], ["N", 0.5025, 0.8333, 0.5803], ["N", 0.5019, 0.3404, 0.5815], ["N", 0.6703, 0.6717, 0.5843], ["N", 0.8377, 0.9993, 0.5833], ["N", 0.6573, 0.1562, 0.5836], ["N", 0.8307, 0.4972, 0.5812], ["N", 0.0074, 0.835, 0.5834], ["N", 0.9993, 0.3314, 0.5808], ["Ga", 0.1669, 0.6661, 0.5391], ["Ga", 0.3338, 0.0015, 0.5393], ["Ga", 0.1664, 0.1668, 0.5409], ["Ga", 0.3338, 0.5025, 0.542], ["Ga", 0.5008, 0.8331, 0.54], ["Ga", 0.4999, 0.3345, 0.5401], ["Ga", 0.667, 0.6679, 0.5418], ["Ga", 0.8336, 0.9987, 0.5414], ["Ga", 0.6647, 0.164, 0.5409], ["Ga", 0.8331, 0.5004, 0.5399], ["Ga", 0.0012, 0.8339, 0.5412], ["Ga", 0.0002, 0.3328, 0.5398], ["N", 0.0, 0.5, 0.527], ["N", 0.1667, 0.8333, 0.527], ["N", 0.0, 0.0, 0.527], ["N", 0.1667, 0.3333, 0.527], ["N", 0.3333, 0.6667, 0.527], ["N", 0.3333, 0.1667, 0.527], ["N", 0.5, 0.5, 0.527], ["N", 0.6667, 0.8333, 0.527], ["N", 0.5, 0.0, 0.527], ["N", 0.6667, 0.3333, 0.527], ["N", 0.8333, 0.6667, 0.527], ["N", 0.8333, 0.1667, 0.527], ["Ga", 0.0, 0.5, 0.4855], ["Ga", 0.1667, 0.8333, 0.4855], ["Ga", 0.0, 0.0, 0.4855], ["Ga", 0.1667, 0.3333, 0.4855], ["Ga", 0.3333, 0.6667, 0.4855], ["Ga", 0.3333, 0.1667, 0.4855], ["Ga", 0.5, 0.5, 0.4855], ["Ga", 0.6667, 0.8333, 0.4855], ["Ga", 0.5, 0.0, 0.4855], ["Ga", 0.6667, 0.3333, 0.4855], ["Ga", 0.8333, 0.6667, 0.4855], ["Ga", 0.8333, 0.1667, 0.4855], ["N", 0.1667, 0.6667, 0.4719], ["N", 0.3333, 1.0, 0.4719], ["N", 0.1667, 0.1667, 0.4719], ["N", 0.3333, 0.5, 0.4719], ["N", 0.5, 0.8333, 0.4719], ["N", 0.5, 0.3333, 0.4719], ["N", 0.6667, 0.6667, 0.4719], ["N", 0.8333, 1.0, 0.4719], ["N", 0.6667, 0.1667, 0.4719], ["N", 0.8333, 0.5, 0.4719], ["N", 0.0, 0.8333, 0.4719], ["N", 1.0, 0.3333, 0.4719], ["Ga", 0.1667, 0.6667, 0.4303], ["Ga", 0.3333, 1.0, 0.4303], ["Ga", 0.1667, 0.1667, 0.4303], ["Ga", 0.3333, 0.5, 0.4303], ["Ga", 0.5, 0.8333, 0.4303], ["Ga", 0.5, 0.3333, 0.4303], ["Ga", 0.6667, 0.6667, 0.4303], ["Ga", 0.8333, 1.0, 0.4303], ["Ga", 0.6667, 0.1667, 0.4303], ["Ga", 0.8333, 0.5, 0.4303], ["Ga", 0.0, 0.8333, 0.4303], ["Ga", 1.0, 0.3333, 0.4303], ["N", 0.0, 0.5, 0.4167], ["N", 0.1667, 0.8333, 0.4167], ["N", 0.0, 0.0, 0.4167], ["N", 0.1667, 0.3333, 0.4167], ["N", 0.3333, 0.6667, 0.4167], ["N", 0.3333, 0.1667, 0.4167], ["N", 0.5, 0.5, 0.4167], ["N", 0.6667, 0.8333, 0.4167], ["N", 0.5, 0.0, 0.4167], ["N", 0.6667, 0.3333, 0.4167], ["N", 0.8333, 0.6667, 0.4167], ["N", 0.8333, 0.1667, 0.4167], ["Ga", 0.0, 0.5, 0.3752], ["Ga", 0.1667, 0.8333, 0.3752], ["Ga", 0.0, 0.0, 0.3752], ["Ga", 0.1667, 0.3333, 0.3752], ["Ga", 0.3333, 0.6667, 0.3752], ["Ga", 0.3333, 0.1667, 0.3752], ["Ga", 0.5, 0.5, 0.3752], ["Ga", 0.6667, 0.8333, 0.3752], ["Ga", 0.5, 0.0, 0.3752], ["Ga", 0.6667, 0.3333, 0.3752], ["Ga", 0.8333, 0.6667, 0.3752], ["Ga", 0.8333, 0.1667, 0.3752], ["N", 0.1667, 0.6667, 0.3616], ["N", 0.3333, 1.0, 0.3616], ["N", 0.1667, 0.1667, 0.3616], ["N", 0.3333, 0.5, 0.3616], ["N", 0.5, 0.8333, 0.3616], ["N", 0.5, 0.3333, 0.3616], ["N", 0.6667, 0.6667, 0.3616], ["N", 0.8333, 1.0, 0.3616], ["N", 0.6667, 0.1667, 0.3616], ["N", 0.8333, 0.5, 0.3616], ["N", 0.0, 0.8333, 0.3616], ["N", 1.0, 0.3333, 0.3616], ["H", 0.3333, 1.0, 0.3399], ["H", 0.1667, 0.1667, 0.3399], ["H", 0.3333, 0.5, 0.3399], ["H", 0.5, 0.8333, 0.3399], ["H", 0.6667, 0.6667, 0.3399], ["H", 0.6667, 0.1667, 0.3399], ["H", 0.8333, 0.5, 0.3399], ["H", 0.0, 0.8333, 0.3399], ["H", 1.0, 0.3333, 0.3399], ["Ga", 0.0047, 0.4989, 0.0014], ["Ga", 0.167, 0.828, 0.0004], ["Ga", 0.0214, 0.0091, 0.9999], ["Ga", 0.1719, 0.3335, 0.9994], ["Ga", 0.3389, 0.6674, 0.0018], ["Ga", 0.3131, 0.1473, 0.0005], ["Ga", 0.497, 0.4889, 0.0007], ["Ga", 0.6696, 0.8221, 0.0013], ["Ga", 0.5081, 0.0033, 0.9983], ["Ga", 0.6745, 0.3272, 0.9992], ["Ga", 0.8349, 0.6611, 0.0023], ["Ga", 0.8409, 0.1598, 0.9998], ["N", 0.1705, 0.6648, 0.0148], ["N", 0.337, 0.9936, 0.0131], ["N", 0.1699, 0.1755, 0.0174], ["N", 0.3381, 0.5007, 0.0136], ["N", 0.5079, 0.8356, 0.0124], ["N", 0.4965, 0.3187, 0.0106], ["N", 0.6645, 0.6551, 0.0148], ["N", 0.8401, 0.9898, 0.0125], ["N", 0.6745, 0.1624, 0.0138], ["N", 0.8362, 0.4954, 0.0139], ["N", 0.0009, 0.8302, 0.0135], ["N", 0.0036, 0.332, 0.0131], ["Ga", 0.1669, 0.6667, 0.0558], ["Ga", 0.3343, 0.9992, 0.0549], ["Ga", 0.1669, 0.168, 0.057], ["Ga", 0.3333, 0.4993, 0.0553], ["Ga", 0.5012, 0.8346, 0.0549], ["Ga", 0.4993, 0.3307, 0.0543], ["Ga", 0.6661, 0.6652, 0.0559], ["Ga", 0.8349, 0.999, 0.0548], ["Ga", 0.6678, 0.1658, 0.055], ["Ga", 0.8337, 0.4989, 0.0555], ["Ga", 0.0004, 0.8337, 0.0552], ["Ga", 0.0008, 0.3328, 0.0549], ["N", 0.0, 0.5, 0.0687], ["N", 0.1667, 0.8333, 0.0687], ["N", 0.0, 0.0, 0.0687], ["N", 0.1667, 0.3333, 0.0687], ["N", 0.3333, 0.6667, 0.0687], ["N", 0.3333, 0.1667, 0.0687], ["N", 0.5, 0.5, 0.0687], ["N", 0.6667, 0.8333, 0.0687], ["N", 0.5, 0.0, 0.0687], ["N", 0.6667, 0.3333, 0.0687], ["N", 0.8333, 0.6667, 0.0687], ["N", 0.8333, 0.1667, 0.0687], ["Ga", 0.0, 0.5, 0.1103], ["Ga", 0.1667, 0.8333, 0.1103], ["Ga", 0.0, 0.0, 0.1103], ["Ga", 0.1667, 0.3333, 0.1103], ["Ga", 0.3333, 0.6667, 0.1103], ["Ga", 0.3333, 0.1667, 0.1103], ["Ga", 0.5, 0.5, 0.1103], ["Ga", 0.6667, 0.8333, 0.1103], ["Ga", 0.5, 0.0, 0.1103], ["Ga", 0.6667, 0.3333, 0.1103], ["Ga", 0.8333, 0.6667, 0.1103], ["Ga", 0.8333, 0.1667, 0.1103], ["N", 0.1667, 0.6667, 0.1239], ["N", 0.3333, 1.0, 0.1239], ["N", 0.1667, 0.1667, 0.1239], ["N", 0.3333, 0.5, 0.1239], ["N", 0.5, 0.8333, 0.1239], ["N", 0.5, 0.3333, 0.1239], ["N", 0.6667, 0.6667, 0.1239], ["N", 0.8333, 1.0, 0.1239], ["N", 0.6667, 0.1667, 0.1239], ["N", 0.8333, 0.5, 0.1239], ["N", 0.0, 0.8333, 0.1239], ["N", 1.0, 0.3333, 0.1239], ["Ga", 0.1667, 0.6667, 0.1654], ["Ga", 0.3333, 1.0, 0.1654], ["Ga", 0.1667, 0.1667, 0.1654], ["Ga", 0.3333, 0.5, 0.1654], ["Ga", 0.5, 0.8333, 0.1654], ["Ga", 0.5, 0.3333, 0.1654], ["Ga", 0.6667, 0.6667, 0.1654], ["Ga", 0.8333, 1.0, 0.1654], ["Ga", 0.6667, 0.1667, 0.1654], ["Ga", 0.8333, 0.5, 0.1654], ["Ga", 0.0, 0.8333, 0.1654], ["Ga", 1.0, 0.3333, 0.1654], ["N", 0.0, 0.5, 0.179], ["N", 0.1667, 0.8333, 0.179], ["N", 0.0, 0.0, 0.179], ["N", 0.1667, 0.3333, 0.179], ["N", 0.3333, 0.6667, 0.179], ["N", 0.3333, 0.1667, 0.179], ["N", 0.5, 0.5, 0.179], ["N", 0.6667, 0.8333, 0.179], ["N", 0.5, 0.0, 0.179], ["N", 0.6667, 0.3333, 0.179], ["N", 0.8333, 0.6667, 0.179], ["N", 0.8333, 0.1667, 0.179], ["Ga", 0.0, 0.5, 0.2206], ["Ga", 0.1667, 0.8333, 0.2206], ["Ga", 0.0, 0.0, 0.2206], ["Ga", 0.1667, 0.3333, 0.2206], ["Ga", 0.3333, 0.6667, 0.2206], ["Ga", 0.3333, 0.1667, 0.2206], ["Ga", 0.5, 0.5, 0.2206], ["Ga", 0.6667, 0.8333, 0.2206], ["Ga", 0.5, 0.0, 0.2206], ["Ga", 0.6667, 0.3333, 0.2206], ["Ga", 0.8333, 0.6667, 0.2206], ["Ga", 0.8333, 0.1667, 0.2206], ["N", 0.1667, 0.6667, 0.2342], ["N", 0.3333, 1.0, 0.2342], ["N", 0.1667, 0.1667, 0.2342], ["N", 0.3333, 0.5, 0.2342], ["N", 0.5, 0.8333, 0.2342], ["N", 0.5, 0.3333, 0.2342], ["N", 0.6667, 0.6667, 0.2342], ["N", 0.8333, 1.0, 0.2342], ["N", 0.6667, 0.1667, 0.2342], ["N", 0.8333, 0.5, 0.2342], ["N", 0.0, 0.8333, 0.2342], ["N", 1.0, 0.3333, 0.2342], ["H", 0.3333, 1.0, 0.2558], ["H", 0.1667, 0.1667, 0.2558], ["H", 0.3333, 0.5, 0.2558], ["H", 0.5, 0.8333, 0.2558], ["H", 0.6667, 0.6667, 0.2558], ["H", 0.6667, 0.1667, 0.2558], ["H", 0.8333, 0.5, 0.2558], ["H", 0.0, 0.8333, 0.2558], ["H", 1.0, 0.3333, 0.2558], ["La", 0.4869, 0.4609, 0.7881], ["Si", 0.8673, 0.5434, 0.8083], ["O", 0.2791, 0.2722, 0.7023], ["N", 0.6434, 0.8668, 0.6377], ["O", 0.3568, 0.9093, 0.8003], ["La", 0.307, 0.7843, 0.7174], ["O", 0.1886, 0.653, 0.916], ["O", 0.7959, 0.6262, 0.9632], ["O", 0.6722, 0.6289, 0.9154], ["La", 0.7731, 0.5396, 0.7424], ["O", 0.5559, 0.8785, 0.904], ["O", 0.8728, 0.4526, 0.7808], ["O", 0.9219, 0.9144, 0.7882], ["Si", 0.184, 0.672, 0.9501], ["La", 0.6595, 0.0407, 0.6639], ["O", 0.8535, 0.656, 0.6349], ["O", 0.0446, 0.9351, 0.6912], ["O", 0.3271, 0.6839, 0.9624], ["O", 0.0985, 0.7359, 0.69], ["Si", 0.6345, 0.1854, 0.9407], ["O", 0.1331, 0.9369, 0.8307], ["O", 0.1318, 0.3279, 0.6359], ["O", 0.5014, 0.4666, 0.6367], ["La", 0.1169, 0.8404, 0.7782], ["N", 0.9803, 0.7369, 0.8718], ["O", 0.1954, 0.3395, 0.9608], ["O", 0.9836, 0.139, 0.9052], ["O", 0.9832, 0.3454, 0.6784], ["Si", 0.9865, 0.7786, 0.7043], ["La", 0.635, 0.3302, 0.874], ["La", 0.4619, 0.2011, 0.7237], ["La", 0.0707, 0.0022, 0.8812], ["O", 0.1633, 0.6751, 0.7544], ["La", 0.7776, 0.0982, 0.8688], ["O", 0.0293, 0.0012, 0.6371], ["La", 0.3857, 0.1177, 0.8274], ["N", 0.0431, 0.6585, 0.8173], ["O", 0.2291, 0.531, 0.8309], ["La", 0.4261, 0.6478, 0.9144], ["N", 0.1489, 0.8003, 0.9594], ["La", 0.7852, 0.9617, 0.9291], ["N", 0.3203, 0.8377, 0.6234], ["La", 0.9269, 0.6332, 0.9182], ["O", 0.6713, 0.7429, 0.7621], ["O", 0.9743, 0.8766, 0.931], ["La", 0.4055, 0.968, 0.8956], ["O", 0.5361, 0.0411, 0.9591], ["La", 0.0178, 0.327, 0.9317], ["N", 0.5462, 0.1649, 0.7763], ["La", 0.0321, 0.4904, 0.8572], ["La", 0.7117, 0.6855, 0.8571], ["O", 0.0426, 0.5278, 0.9615], ["N", 0.526, 0.4302, 0.7409], ["O", 0.8538, 0.2063, 0.6332], ["O", 0.4122, 0.9932, 0.6881], ["La", 0.3237, 0.2622, 0.9306], ["La", 0.0645, 0.1603, 0.6808], ["Si", 0.5114, 0.3286, 0.6457], ["La", 0.3193, 0.3876, 0.8559], ["O", 0.2322, 0.0072, 0.9186], ["O", 0.8853, 0.4275, 0.8959], ["La", 0.2329, 0.9447, 0.657], ["La", 0.1404, 0.5086, 0.783], ["O", 0.733, 0.159, 0.9183], ["O", 0.5474, 0.3454, 0.6793], ["Si", 0.0995, 0.784, 0.8448], ["O", 0.7211, 0.3172, 0.7237], ["O", 0.7218, 0.3192, 0.9615], ["O", 0.4798, 0.6401, 0.8659], ["Si", 0.5192, 0.7461, 0.7575], ["O", 0.2722, 0.4119, 0.9043], ["N", 0.1683, 0.0605, 0.9697], ["O", 0.5291, 0.2158, 0.9209], ["O", 0.8168, 0.9144, 0.8731], ["N", 0.8183, 0.6562, 0.6955], ["O", 0.9868, 0.778, 0.7386], ["O", 0.4619, 0.6879, 0.7246], ["Si", 0.1292, 0.9334, 0.9455], ["O", 0.5113, 0.4927, 0.9597], ["Si", 0.9985, 0.3461, 0.6446], ["O", 0.251, 0.8052, 0.8568], ["La", 0.8392, 0.4927, 0.6672], ["O", 0.8208, 0.0162, 0.6862], ["N", 0.5447, 0.9137, 0.7594], ["La", 0.4277, 0.7536, 0.8263], ["O", 0.981, 0.2472, 0.8437], ["O", 0.3709, 0.184, 0.6351], ["N", 0.3184, 0.1831, 0.872], ["O", 0.8108, 0.4402, 0.8361], ["La", 0.457, 0.4924, 0.6998], ["La", 0.7639, 0.2056, 0.7588], ["O", 0.6546, 0.7658, 0.9611], ["Si", 0.4531, 0.9894, 0.7718], ["N", 0.4058, 0.6279, 0.7821], ["La", 0.8115, 0.8226, 0.6591], ["O", 0.6764, 0.7915, 0.8169], ["O", 0.6505, 0.3282, 0.633], ["N", 0.7785, 0.6269, 0.7974], ["O", 0.2803, 0.2594, 0.8069], ["N", 0.5644, 0.1094, 0.8593], ["O", 0.0055, 0.4869, 0.6319], ["La", 0.0388, 0.1448, 0.8053], ["O", 0.8789, 0.1401, 0.9627], ["Si", 0.6609, 0.6259, 0.9499], ["Si", 0.7687, 0.7768, 0.791], ["O", 0.9971, 0.265, 0.7735], ["O", 0.3257, 0.965, 0.7481], ["O", 0.5464, 0.4391, 0.8418]]}, "structure_after_r2scan": {"lattice_angstrom": [[9.567, 5.524, 0.0], [-9.567, 5.524, 0.0], [0.0, 0.0, 47.094]], "sites_fractional": [["Ga", 0.9958, 0.4991, 0.5926], ["Ga", 0.1784, 0.8328, 0.5935], ["Ga", 0.0051, 0.0032, 0.5976], ["Ga", 0.1644, 0.3383, 0.5962], ["Ga", 0.3305, 0.6895, 0.5976], ["Ga", 0.3357, 0.1748, 0.5942], ["Ga", 0.5004, 0.5066, 0.5966], ["Ga", 0.6603, 0.8394, 0.5984], ["Ga", 0.4763, 0.9806, 0.596], ["Ga", 0.663, 0.3306, 0.594], ["Ga", 0.8357, 0.6648, 0.5966], ["Ga", 0.8301, 0.1644, 0.5941], ["N", 0.1593, 0.6607, 0.5796], ["N", 0.3314, 0.0109, 0.5798], ["N", 0.1681, 0.1738, 0.583], ["N", 0.332, 0.5109, 0.5854], ["N", 0.4997, 0.8332, 0.58], ["N", 0.5004, 0.3402, 0.5813], ["N", 0.669, 0.672, 0.5839], ["N", 0.8364, 0.0002, 0.5829], ["N", 0.6556, 0.1572, 0.5837], ["N", 0.8283, 0.4965, 0.5812], ["N", 0.0056, 0.8344, 0.5834], ["N", 0.9972, 0.332, 0.5808], ["Ga", 0.1666, 0.6659, 0.5394], ["Ga", 0.3337, 0.0018, 0.5395], ["Ga", 0.1664, 0.1672, 0.5411], ["Ga", 0.3333, 0.5026, 0.5422], ["Ga", 0.5004, 0.833, 0.54], ["Ga", 0.4998, 0.3344, 0.5403], ["Ga", 0.667, 0.668, 0.5419], ["Ga", 0.8335, 0.999, 0.5414], ["Ga", 0.6642, 0.1642, 0.5412], ["Ga", 0.8327, 0.5002, 0.5402], ["Ga", 0.0008, 0.8336, 0.5415], ["Ga", 0.0001, 0.333, 0.54], ["N", 0.0, 0.5, 0.527], ["N", 0.1667, 0.8333, 0.527], ["N", 0.0, 0.0, 0.527], ["N", 0.1667, 0.3333, 0.527], ["N", 0.3333, 0.6667, 0.527], ["N", 0.3333, 0.1667, 0.527], ["N", 0.5, 0.5, 0.527], ["N", 0.6667, 0.8333, 0.527], ["N", 0.5, 0.0, 0.527], ["N", 0.6667, 0.3333, 0.527], ["N", 0.8333, 0.6667, 0.527], ["N", 0.8333, 0.1667, 0.527], ["Ga", 0.0, 0.5, 0.4855], ["Ga", 0.1667, 0.8333, 0.4855], ["Ga", 0.0, 0.0, 0.4855], ["Ga", 0.1667, 0.3333, 0.4855], ["Ga", 0.3333, 0.6667, 0.4855], ["Ga", 0.3333, 0.1667, 0.4855], ["Ga", 0.5, 0.5, 0.4855], ["Ga", 0.6667, 0.8333, 0.4855], ["Ga", 0.5, 0.0, 0.4855], ["Ga", 0.6667, 0.3333, 0.4855], ["Ga", 0.8333, 0.6667, 0.4855], ["Ga", 0.8333, 0.1667, 0.4855], ["N", 0.1667, 0.6667, 0.4719], ["N", 0.3333, 1.0, 0.4719], ["N", 0.1667, 0.1667, 0.4719], ["N", 0.3333, 0.5, 0.4719], ["N", 0.5, 0.8333, 0.4719], ["N", 0.5, 0.3333, 0.4719], ["N", 0.6667, 0.6667, 0.4719], ["N", 0.8333, 1.0, 0.4719], ["N", 0.6667, 0.1667, 0.4719], ["N", 0.8333, 0.5, 0.4719], ["N", 0.0, 0.8333, 0.4719], ["N", 1.0, 0.3333, 0.4719], ["Ga", 0.1667, 0.6667, 0.4303], ["Ga", 0.3333, 1.0, 0.4303], ["Ga", 0.1667, 0.1667, 0.4303], ["Ga", 0.3333, 0.5, 0.4303], ["Ga", 0.5, 0.8333, 0.4303], ["Ga", 0.5, 0.3333, 0.4303], ["Ga", 0.6667, 0.6667, 0.4303], ["Ga", 0.8333, 1.0, 0.4303], ["Ga", 0.6667, 0.1667, 0.4303], ["Ga", 0.8333, 0.5, 0.4303], ["Ga", 0.0, 0.8333, 0.4303], ["Ga", 1.0, 0.3333, 0.4303], ["N", 0.0, 0.5, 0.4167], ["N", 0.1667, 0.8333, 0.4167], ["N", 0.0, 0.0, 0.4167], ["N", 0.1667, 0.3333, 0.4167], ["N", 0.3333, 0.6667, 0.4167], ["N", 0.3333, 0.1667, 0.4167], ["N", 0.5, 0.5, 0.4167], ["N", 0.6667, 0.8333, 0.4167], ["N", 0.5, 0.0, 0.4167], ["N", 0.6667, 0.3333, 0.4167], ["N", 0.8333, 0.6667, 0.4167], ["N", 0.8333, 0.1667, 0.4167], ["Ga", 0.0, 0.5, 0.3752], ["Ga", 0.1667, 0.8333, 0.3752], ["Ga", 0.0, 0.0, 0.3752], ["Ga", 0.1667, 0.3333, 0.3752], ["Ga", 0.3333, 0.6667, 0.3752], ["Ga", 0.3333, 0.1667, 0.3752], ["Ga", 0.5, 0.5, 0.3752], ["Ga", 0.6667, 0.8333, 0.3752], ["Ga", 0.5, 0.0, 0.3752], ["Ga", 0.6667, 0.3333, 0.3752], ["Ga", 0.8333, 0.6667, 0.3752], ["Ga", 0.8333, 0.1667, 0.3752], ["N", 0.1667, 0.6667, 0.3616], ["N", 0.3333, 1.0, 0.3616], ["N", 0.1667, 0.1667, 0.3616], ["N", 0.3333, 0.5, 0.3616], ["N", 0.5, 0.8333, 0.3616], ["N", 0.5, 0.3333, 0.3616], ["N", 0.6667, 0.6667, 0.3616], ["N", 0.8333, 1.0, 0.3616], ["N", 0.6667, 0.1667, 0.3616], ["N", 0.8333, 0.5, 0.3616], ["N", 0.0, 0.8333, 0.3616], ["N", 1.0, 0.3333, 0.3616], ["H", 0.3333, 1.0, 0.3399], ["H", 0.1667, 0.1667, 0.3399], ["H", 0.3333, 0.5, 0.3399], ["H", 0.5, 0.8333, 0.3399], ["H", 0.6667, 0.6667, 0.3399], ["H", 0.6667, 0.1667, 0.3399], ["H", 0.8333, 0.5, 0.3399], ["H", 0.0, 0.8333, 0.3399], ["H", 1.0, 0.3333, 0.3399], ["Ga", 0.003, 0.5013, 0.0013], ["Ga", 0.1657, 0.8302, 0.0009], ["Ga", 0.021, 0.0128, 0.0002], ["Ga", 0.1682, 0.3363, 0.9996], ["Ga", 0.3369, 0.669, 0.0014], ["Ga", 0.3123, 0.1509, 0.0005], ["Ga", 0.4943, 0.4905, 0.0004], ["Ga", 0.6668, 0.8231, 0.0006], ["Ga", 0.5067, 0.0046, 0.998], ["Ga", 0.6732, 0.3288, 0.9984], ["Ga", 0.8317, 0.662, 0.0017], ["Ga", 0.8385, 0.1641, 0.0001], ["N", 0.1693, 0.6666, 0.015], ["N", 0.3361, 0.9963, 0.0132], ["N", 0.1694, 0.1793, 0.0178], ["N", 0.3366, 0.5031, 0.0138], ["N", 0.5063, 0.837, 0.0124], ["N", 0.4962, 0.3214, 0.0106], ["N", 0.6625, 0.6572, 0.0146], ["N", 0.838, 0.992, 0.0122], ["N", 0.6717, 0.1642, 0.014], ["N", 0.8343, 0.4971, 0.0137], ["N", 0.9985, 0.8315, 0.0136], ["N", 0.0012, 0.335, 0.0138], ["Ga", 0.1668, 0.6667, 0.0558], ["Ga", 0.3344, 0.9997, 0.0548], ["Ga", 0.1669, 0.1686, 0.0571], ["Ga", 0.3331, 0.4997, 0.0551], ["Ga", 0.501, 0.8348, 0.0547], ["Ga", 0.4993, 0.3309, 0.054], ["Ga", 0.6659, 0.6655, 0.0556], ["Ga", 0.8345, 0.999, 0.0544], ["Ga", 0.6672, 0.1662, 0.0549], ["Ga", 0.8333, 0.499, 0.0552], ["Ga", 0.9997, 0.8334, 0.0551], ["Ga", 0.0006, 0.3334, 0.055], ["N", 0.0, 0.5, 0.0687], ["N", 0.1667, 0.8333, 0.0687], ["N", 0.0, 0.0, 0.0687], ["N", 0.1667, 0.3333, 0.0687], ["N", 0.3333, 0.6667, 0.0687], ["N", 0.3333, 0.1667, 0.0687], ["N", 0.5, 0.5, 0.0687], ["N", 0.6667, 0.8333, 0.0687], ["N", 0.5, 0.0, 0.0687], ["N", 0.6667, 0.3333, 0.0687], ["N", 0.8333, 0.6667, 0.0687], ["N", 0.8333, 0.1667, 0.0687], ["Ga", 0.0, 0.5, 0.1103], ["Ga", 0.1667, 0.8333, 0.1103], ["Ga", 0.0, 0.0, 0.1103], ["Ga", 0.1667, 0.3333, 0.1103], ["Ga", 0.3333, 0.6667, 0.1103], ["Ga", 0.3333, 0.1667, 0.1103], ["Ga", 0.5, 0.5, 0.1103], ["Ga", 0.6667, 0.8333, 0.1103], ["Ga", 0.5, 0.0, 0.1103], ["Ga", 0.6667, 0.3333, 0.1103], ["Ga", 0.8333, 0.6667, 0.1103], ["Ga", 0.8333, 0.1667, 0.1103], ["N", 0.1667, 0.6667, 0.1239], ["N", 0.3333, 1.0, 0.1239], ["N", 0.1667, 0.1667, 0.1239], ["N", 0.3333, 0.5, 0.1239], ["N", 0.5, 0.8333, 0.1239], ["N", 0.5, 0.3333, 0.1239], ["N", 0.6667, 0.6667, 0.1239], ["N", 0.8333, 1.0, 0.1239], ["N", 0.6667, 0.1667, 0.1239], ["N", 0.8333, 0.5, 0.1239], ["N", 0.0, 0.8333, 0.1239], ["N", 1.0, 0.3333, 0.1239], ["Ga", 0.1667, 0.6667, 0.1654], ["Ga", 0.3333, 1.0, 0.1654], ["Ga", 0.1667, 0.1667, 0.1654], ["Ga", 0.3333, 0.5, 0.1654], ["Ga", 0.5, 0.8333, 0.1654], ["Ga", 0.5, 0.3333, 0.1654], ["Ga", 0.6667, 0.6667, 0.1654], ["Ga", 0.8333, 1.0, 0.1654], ["Ga", 0.6667, 0.1667, 0.1654], ["Ga", 0.8333, 0.5, 0.1654], ["Ga", 0.0, 0.8333, 0.1654], ["Ga", 1.0, 0.3333, 0.1654], ["N", 0.0, 0.5, 0.179], ["N", 0.1667, 0.8333, 0.179], ["N", 0.0, 0.0, 0.179], ["N", 0.1667, 0.3333, 0.179], ["N", 0.3333, 0.6667, 0.179], ["N", 0.3333, 0.1667, 0.179], ["N", 0.5, 0.5, 0.179], ["N", 0.6667, 0.8333, 0.179], ["N", 0.5, 0.0, 0.179], ["N", 0.6667, 0.3333, 0.179], ["N", 0.8333, 0.6667, 0.179], ["N", 0.8333, 0.1667, 0.179], ["Ga", 0.0, 0.5, 0.2206], ["Ga", 0.1667, 0.8333, 0.2206], ["Ga", 0.0, 0.0, 0.2206], ["Ga", 0.1667, 0.3333, 0.2206], ["Ga", 0.3333, 0.6667, 0.2206], ["Ga", 0.3333, 0.1667, 0.2206], ["Ga", 0.5, 0.5, 0.2206], ["Ga", 0.6667, 0.8333, 0.2206], ["Ga", 0.5, 0.0, 0.2206], ["Ga", 0.6667, 0.3333, 0.2206], ["Ga", 0.8333, 0.6667, 0.2206], ["Ga", 0.8333, 0.1667, 0.2206], ["N", 0.1667, 0.6667, 0.2342], ["N", 0.3333, 1.0, 0.2342], ["N", 0.1667, 0.1667, 0.2342], ["N", 0.3333, 0.5, 0.2342], ["N", 0.5, 0.8333, 0.2342], ["N", 0.5, 0.3333, 0.2342], ["N", 0.6667, 0.6667, 0.2342], ["N", 0.8333, 1.0, 0.2342], ["N", 0.6667, 0.1667, 0.2342], ["N", 0.8333, 0.5, 0.2342], ["N", 0.0, 0.8333, 0.2342], ["N", 1.0, 0.3333, 0.2342], ["H", 0.3333, 1.0, 0.2558], ["H", 0.1667, 0.1667, 0.2558], ["H", 0.3333, 0.5, 0.2558], ["H", 0.5, 0.8333, 0.2558], ["H", 0.6667, 0.6667, 0.2558], ["H", 0.6667, 0.1667, 0.2558], ["H", 0.8333, 0.5, 0.2558], ["H", 0.0, 0.8333, 0.2558], ["H", 1.0, 0.3333, 0.2558], ["La", 0.4762, 0.4739, 0.7897], ["Si", 0.8549, 0.5644, 0.8098], ["O", 0.2702, 0.2751, 0.7029], ["N", 0.6418, 0.8696, 0.6369], ["O", 0.3457, 0.9244, 0.8012], ["La", 0.3117, 0.8044, 0.7201], ["O", 0.1831, 0.6667, 0.9162], ["O", 0.7822, 0.6177, 0.9633], ["O", 0.6616, 0.6226, 0.915], ["La", 0.7615, 0.5656, 0.7436], ["O", 0.5251, 0.8837, 0.895], ["O", 0.8546, 0.4754, 0.7814], ["O", 0.9219, 0.9347, 0.7859], ["Si", 0.1804, 0.68, 0.9504], ["La", 0.6558, 0.04, 0.6646], ["O", 0.8467, 0.6525, 0.6351], ["O", 0.0444, 0.9385, 0.6897], ["O", 0.3238, 0.6911, 0.9624], ["O", 0.1021, 0.7432, 0.6912], ["Si", 0.6313, 0.1811, 0.9402], ["O", 0.1173, 0.9472, 0.8312], ["O", 0.1265, 0.3318, 0.6357], ["O", 0.4948, 0.4686, 0.6355], ["La", 0.1073, 0.8561, 0.7789], ["N", 0.9659, 0.7468, 0.8723], ["O", 0.1848, 0.3513, 0.9614], ["O", 0.0296, 0.1503, 0.9145], ["O", 0.9741, 0.3437, 0.6785], ["Si", 0.9884, 0.7853, 0.7043], ["La", 0.6165, 0.3416, 0.8761], ["La", 0.4567, 0.216, 0.7241], ["La", 0.0606, 0.0131, 0.8804], ["O", 0.1567, 0.6913, 0.7553], ["La", 0.7258, 0.0702, 0.8671], ["O", 0.0256, 0.002, 0.6364], ["La", 0.3754, 0.1331, 0.8276], ["N", 0.032, 0.6703, 0.8178], ["O", 0.2106, 0.5417, 0.8338], ["La", 0.4227, 0.665, 0.9139], ["N", 0.1493, 0.8092, 0.9602], ["La", 0.8048, 0.9731, 0.9314], ["N", 0.3189, 0.8392, 0.623], ["La", 0.9229, 0.6433, 0.9185], ["O", 0.6624, 0.7652, 0.7655], ["O", 0.9573, 0.8719, 0.9368], ["La", 0.3839, 0.9805, 0.8956], ["O", 0.5368, 0.0366, 0.9589], ["La", 0.0084, 0.3374, 0.9306], ["N", 0.5339, 0.1811, 0.7777], ["La", 0.0008, 0.4774, 0.8569], ["La", 0.7071, 0.697, 0.8577], ["O", 0.0402, 0.5344, 0.9617], ["N", 0.5142, 0.4457, 0.7415], ["O", 0.8488, 0.2065, 0.633], ["O", 0.4156, 0.0055, 0.6878], ["La", 0.2899, 0.2625, 0.9296], ["La", 0.0605, 0.1609, 0.6797], ["Si", 0.5057, 0.3336, 0.646], ["La", 0.3095, 0.4025, 0.8566], ["O", 0.2061, 0.0034, 0.9181], ["O", 0.8737, 0.4353, 0.8976], ["La", 0.2337, 0.9465, 0.6576], ["La", 0.1345, 0.5299, 0.7848], ["O", 0.73, 0.1551, 0.9173], ["O", 0.5396, 0.3559, 0.6795], ["Si", 0.0851, 0.7929, 0.8453], ["O", 0.7189, 0.3447, 0.724], ["O", 0.72, 0.3151, 0.9611], ["O", 0.4748, 0.6473, 0.865], ["Si", 0.5082, 0.7615, 0.761], ["O", 0.2597, 0.436, 0.9042], ["N", 0.1673, 0.0689, 0.9703], ["O", 0.5219, 0.2105, 0.9217], ["O", 0.8075, 0.9182, 0.8819], ["N", 0.8205, 0.6622, 0.6956], ["O", 0.9844, 0.795, 0.7384], ["O", 0.4498, 0.6937, 0.7284], ["Si", 0.1196, 0.937, 0.9472], ["O", 0.5004, 0.4929, 0.9598], ["Si", 0.9914, 0.3471, 0.6447], ["O", 0.2396, 0.8238, 0.8569], ["La", 0.8292, 0.4886, 0.6699], ["O", 0.8201, 0.016, 0.6854], ["N", 0.5271, 0.9259, 0.7596], ["La", 0.4057, 0.7662, 0.8312], ["O", 0.9562, 0.2355, 0.8486], ["O", 0.3666, 0.1873, 0.6352], ["N", 0.3093, 0.1984, 0.8743], ["O", 0.7933, 0.457, 0.8368], ["La", 0.4393, 0.4995, 0.7016], ["La", 0.7551, 0.2355, 0.7616], ["O", 0.6493, 0.7669, 0.9602], ["Si", 0.4418, 0.0057, 0.773], ["N", 0.4004, 0.647, 0.7866], ["La", 0.8092, 0.8213, 0.6589], ["O", 0.7026, 0.85, 0.8208], ["O", 0.6443, 0.3298, 0.6337], ["N", 0.7682, 0.653, 0.8011], ["O", 0.2651, 0.2758, 0.8078], ["N", 0.5487, 0.1254, 0.8585], ["O", 0.9968, 0.4869, 0.6322], ["La", 0.0232, 0.1547, 0.8076], ["O", 0.8753, 0.1536, 0.9631], ["Si", 0.6504, 0.6226, 0.9494], ["Si", 0.7677, 0.806, 0.7935], ["O", 0.9818, 0.2859, 0.7782], ["O", 0.3165, 0.9846, 0.749], ["O", 0.5319, 0.4443, 0.842]]}, "definitions": "The barrier for holes is the channel's valence edge less the insulator's, and that for electrons is the insulator's conduction edge less the channel's. By our own rule, the glass's valence edge passes over one filled level for every 20 anions, which in oxides usually puts it 0.2 to 0.7 eV under the highest, and with nitrogen can put it further. Its conduction edge passes over up to as many empty levels that are spread over fewer than ten atoms.", "run_times": ["r²SCAN and HSE06 on the channel's crystal (4 atoms): 11 s on 16 vCPUs (Intel Xeon).", "melt, quench and vibrations of the glass with PET-MAD, 6 runs (100 atoms): 1,238 to 1,759 s each on 4 vCPUs (AMD EPYC).", "r²SCAN relaxation of the glass in the DFT code, 6 runs (100 atoms): 263 to 801 s each on 16 vCPUs (Intel Xeon).", "levels of the glass in the DFT code, once with HSE06 and twice with dielectric-dependent PBE0, 6 runs (100 atoms): 248 to 489 s each on 16 vCPUs (AMD EPYC, Intel Xeon).", "melt and quench of the insulator on the channel with PET-MAD, 10 runs (276 atoms): 1,114 to 1,629 s each on 16 vCPUs (AMD EPYC).", "r²SCAN relaxation of the stack in the DFT code, 10 runs (366 atoms): 523 to 2,220 s each on 16 vCPUs (Intel Xeon)."]}